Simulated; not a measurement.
{"formula": "YAcO2S", "space_group": "P4mm", "property": "band gap", "method": {"name": "HSE06, without phonons or spin–orbit coupling, but for the values that name the coupling", "program": "dft", "known_error": "In our tests on crystals other than halides to which it gave 4 to 6 eV, HSE06 missed 14 measured band gaps by 0.4 eV on average, nearly always too narrow, and 28 edges of absorption by as much, either way."}, "notes": ["The change that spin–orbit coupling makes to the gap is from HSE06 made self-consistent with it."], "structure": {"cell": {"a": 4.155, "c": 6.226}, "sites": [["Y", "1a", 0, 0, 0], ["Ac", "1b", 0.5, 0.5, 0.3578], ["O", "2c", 0.5, 0, 0.1261], ["S", "1a", 0, 0, 0.5695]], "relaxed_in": "r²SCAN", "starting_structure": "a calculated one from the Alexandria database"}, "values": {"band_gap_eV": 4.43, "gap_type": "indirect", "valence_top_at": "Z", "conduction_bottom_at": "Γ", "least_direct_gap_eV": 4.57, "least_direct_gap_at": "Γ", "band_gap_with_spin_orbit_eV": 4.29, "least_direct_gap_with_spin_orbit_eV": 4.42}, "ground_state": {"method": "r²SCAN", "program": "dft", "energy_above_hull_meV_per_atom": 42, "band_gap_eV": 3.76, "band_gap_with_spin_orbit_eV": 3.64, "magnetic_order": "none"}, "run_times": {"this_property": ["HSE06 single point with band energies, 2 runs (5 atoms): 8 s (32 k-points, bands at 1 k-point) and 11 s (75 k-points, bands at 3 k-points) on 16 vCPUs (Intel Xeon).", "HSE06+SOC single point with band energies (5 atoms, 32 k-points, bands at 1 k-point): 2.4 min on 16 vCPUs (Intel Xeon).", "Together these used 43 vCPU-minutes."]}}